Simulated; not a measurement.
{"material": "bilayer MoNCl₃", "family": "bilayers of layered halides, oxides and other crystals", "design": {"layer": "MoNCl3"}, "joint": "bilayer MoNCl₃", "method": "Two layers in vacuum, at 0 K, with their atoms and lattice relaxed in r²SCAN+rVV10 (PAW, 500 eV, and 700 eV for the lattice). They are also pressed up to 1.2 Å closer and relaxed again, and the lower minimum is kept. Stiffnesses are those between the layers' centres of mass, with each plane of atoms free to move as a whole, and that for shear is the mean of two directions. The parted layers keep the joint's lattice. Where a crystal has two unlike gaps that alternate, only one is calculated. Band gaps are found on a k-mesh, where any spin–orbit shift is r²SCAN's, and any shift to HSE06 is interpolated from a mesh that may be coarser. Energies and forces have no spin–orbit coupling or dipole correction. No other stacking, magnetic order or charge-density wave is sought.", "check_against_measurements": {"summary": "The gap was compared with those of 43 bulk crystals (Crystallography Open Database), 36 of them with halogens outermost. On the 40 that gave a value it was 0.02 Å too wide on average, and 0.11 Å off in a change between two of them, against 1.0 Å for predicting none. Only three had gaps under 2 Å, which came out about 0.16 Å too narrow, and without them the error is 0.09 Å against 0.46. All but one had at most 8 atoms in a layer's cell, as only half of the list does. The comparison leaves out hydroxides, which are unchecked, and five layers with pnictogens outermost that had been compared earlier, one of which was 1.1 Å wider than its bulk crystal. The stiffnesses were compared with 13 crystals' each, nearly all from a bulk crystal's elastic constants or vibrations, which needn't be a bilayer's. A change in the shear stiffness was off by a factor of 2.3, against 2.7 for predicting none, and one in the normal stiffness by a factor of 2.6, which is no better than predicting none. Without that same pnictogen the factors are 1.5 and 1.9. The work of separation is unchecked.", "properties": {"gap between the layers": {"bar": "met", "least_change_taken_as_resolved": "0.35 Å"}}, "failed": {"normal stiffness": "an error in a change of 0.96 in the logarithm, against a bar of 0.25 and 0.88 for predicting no change"}}, "start": "The layers began as they lie in a measured crystal, of space group 2 (the Crystallography Open Database's entry 1528097; Strähle, Zeitschrift für anorganische und allgemeine Chemie 375, 238, 1970). Their gap began at 0.65 Å. Once relaxed, they were pressed 1.2 Å closer and relaxed again, which led to the same energy, within 0.002 J/m².", "spins": "The calculation has no spin polarisation, since parallel spins didn't lower the energy of one layer, as it began, by over 5 meV a cell.", "k_mesh": [7, 6], "values": {"normal_stiffness_GPa_per_nm": 34.6, "breathing_mode_per_cm": 31.9, "breathing_mode_share_of_rigid_motion": 0.97, "shear_stiffness_GPa_per_nm": 7.9, "shear_modes_per_cm": [13.4, 15.9], "gap_between_outermost_nuclei_angstrom": 0.734, "nearest_atoms": "Cl–Cl", "nearest_distance_angstrom": 3.29, "work_of_separation_J_per_m2": 0.158, "rigid_pull_angstrom_and_J_per_m2": [[-0.361, 0.0365], [-0.181, 0.0075], [-0.001, 0.0], [0.179, 0.0048], [0.359, 0.016], [0.539, 0.0299], [0.719, 0.0444], [0.899, 0.0582], [1.079, 0.0709]], "one_layer_as_it_lies_in_the_joint": {"method": "HSE06 plus r²SCAN's spin–orbit shift", "band_gap_eV": 2.83}, "bilayer": {"method": "HSE06 plus r²SCAN's spin–orbit shift", "band_gap_eV": 2.76}}, "structure_before_relaxing": {"lattice_angstrom": [[8.15, 0.0, 0.0], [-1.4771, 9.0199, 0.0], [0.0, 0.0, 27.0]], "symbols": ["Mo", "Cl", "Mo", "Cl", "N", "Cl", "Cl", "Mo", "N", "Mo", "N", "Cl", "Cl", "N", "Cl", "Cl", "Cl", "Cl", "Cl", "Cl", "Mo", "Cl", "Mo", "Cl", "N", "Cl", "Cl", "Mo", "N", "Mo", "N", "Cl", "Cl", "N", "Cl", "Cl", "Cl", "Cl", "Cl", "Cl"], "positions_angstrom": [[6.595, 7.031, 10.278], [1.615, 0.316, 9.608], [0.078, 1.988, 10.059], [6.415, 7.021, 8.006], [0.267, 6.055, 9.715], [-0.419, 7.214, 12.241], [5.058, 8.704, 10.728], [4.967, 3.68, 11.085], [5.713, 5.689, 10.601], [1.706, 5.34, 9.251], [6.406, 2.965, 10.621], [0.258, 1.999, 12.331], [7.092, 1.806, 8.096], [0.96, 3.331, 9.736], [2.585, 5.148, 11.453], [3.792, 1.865, 11.674], [5.522, 4.363, 13.177], [4.088, 3.872, 8.883], [1.151, 4.657, 7.159], [2.88, 7.155, 8.663], [2.393, 0.895, 16.941], [4.087, 3.2, 16.272], [2.55, 4.872, 16.722], [2.214, 0.885, 14.669], [2.739, 8.938, 16.379], [3.53, 1.078, 18.904], [0.856, 2.568, 17.392], [-0.711, 6.564, 17.749], [0.034, 8.573, 17.264], [4.178, 8.224, 15.915], [0.728, 5.849, 17.285], [2.73, 4.883, 18.994], [1.414, 4.689, 14.759], [3.432, 6.214, 16.399], [5.057, 8.032, 18.117], [6.264, 4.748, 18.337], [-0.156, 7.247, 19.841], [6.559, 6.756, 15.547], [3.623, 7.541, 13.823], [6.829, 1.019, 15.326]], "layer": [0, 0, 0, 0, 0, 0, 0, 0, 0, 0, 0, 0, 0, 0, 0, 0, 0, 0, 0, 0, 1, 1, 1, 1, 1, 1, 1, 1, 1, 1, 1, 1, 1, 1, 1, 1, 1, 1, 1, 1]}, "structure": {"lattice_angstrom": [[8.1338, 0.0486, 0.0], [-1.4203, 9.0028, 0.0], [0.0, 0.0, 27.0]], "symbols": ["Mo", "Cl", "Mo", "Cl", "N", "Cl", "Cl", "Mo", "N", "Mo", "N", "Cl", "Cl", "N", "Cl", "Cl", "Cl", "Cl", "Cl", "Cl", "Mo", "Cl", "Mo", "Cl", "N", "Cl", "Cl", "Mo", "N", "Mo", "N", "Cl", "Cl", "N", "Cl", "Cl", "Cl", "Cl", "Cl", "Cl"], "positions_angstrom": [[6.483, 7.089, 10.221], [1.546, 0.343, 9.658], [0.029, 2.054, 10.061], [6.283, 7.231, 7.94], [0.141, 6.103, 9.687], [-0.582, 7.221, 12.243], [4.977, 8.8, 10.678], [4.933, 3.772, 11.016], [5.573, 5.72, 10.52], [1.571, 5.365, 9.235], [6.361, 3.036, 10.562], [0.2, 1.993, 12.347], [7.111, 1.879, 8.036], [0.934, 3.421, 9.746], [2.518, 5.285, 11.42], [3.701, 1.987, 11.67], [5.484, 4.423, 13.134], [3.982, 3.851, 8.829], [1.038, 4.674, 7.13], [2.809, 7.15, 8.59], [2.455, 0.841, 16.94], [4.22, 3.147, 16.323], [2.715, 4.859, 16.78], [2.284, 0.902, 14.654], [2.837, 8.911, 16.439], [3.507, 1.065, 18.965], [0.939, 2.553, 17.343], [-0.507, 6.533, 17.766], [0.13, 8.477, 17.255], [4.265, 8.175, 15.985], [0.923, 5.796, 17.314], [2.915, 4.716, 19.061], [1.646, 4.677, 14.758], [3.625, 6.227, 16.481], [5.215, 8.096, 18.172], [6.388, 4.797, 18.411], [0.026, 7.225, 19.871], [6.68, 6.662, 15.581], [3.713, 7.524, 13.867], [6.917, 0.957, 15.331]], "layer": [0, 0, 0, 0, 0, 0, 0, 0, 0, 0, 0, 0, 0, 0, 0, 0, 0, 0, 0, 0, 1, 1, 1, 1, 1, 1, 1, 1, 1, 1, 1, 1, 1, 1, 1, 1, 1, 1, 1, 1]}, "run_times": ["r²SCAN+rVV10 single points, 2 runs (20 atoms): 21 to 86 s each on 16 vCPUs (AMD EPYC).", "r²SCAN+rVV10 relaxation of the lattice in the DFT code, 2 runs (40 atoms): 1,925 to 2,034 s each on 16 vCPUs (AMD EPYC, Intel Xeon).", "r²SCAN+rVV10 relaxation, 3 runs (20 to 40 atoms): 45 to 415 s each on 16 vCPUs (AMD EPYC).", "r²SCAN+rVV10 single points, 34 runs (40 atoms): 206 to 1,408 s each on 16 vCPUs (AMD EPYC, Intel Xeon).", "r²SCAN+rVV10 band edges, 4 runs (20 to 40 atoms): 34 to 112 s each on 16 vCPUs (AMD EPYC, Intel Xeon).", "r²SCAN spin–orbit band edges, 2 runs (20 to 40 atoms): 98 to 410 s each on 60 vCPUs (AMD EPYC).", "HSE06 band edges, 2 runs (20 to 40 atoms): 662 to 1,392 s each on 16 vCPUs (AMD EPYC, Intel Xeon)."]}